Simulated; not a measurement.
{"series": "NH2* → NH* + H* on Rh(111)", "what_changes": "the layer that covers the face", "about": "These values are gathered from the members' own records, and the series may have further members that aren't given here. A pair of members is compared in the methods that have both. The methods disagree on it if two put it in opposite orders, each by more than any stated margin, and it's otherwise too close to tell if one is within that margin. Signs are counted likewise. A percentage is null where the mean size is within the margin. Agreement between methods doesn't show that they're right.", "quantities": [{"quantity": "the top above the reactants, in eV", "methods_and_checks": ["Plane-wave PAW DFT. rev-vdW-DF2 made the structures and vibrations, from starts that learned potentials proposed, and r²SCAN+rVV10, optB88-vdW and RPBE are single points on those structures. optB88-vdW is close kin to rev-vdW-DF2, so their agreement shows little. RPBE has no dispersion, so it binds large fragments too weakly, to the slab and to each other. A star marks what is adsorbed. Energies are electronic, with no zero-point energy unless they say so. PET-MAD ran with D3 dispersion. A covered cell keeps its whole layer, and no barrier to getting through that is counted. Against 15 barriers of small molecules on Ru, Rh, Ir and NiAl, derived from measurements (three are those of functionals that match molecular beams, one of them RPBE), the mean absolute error was 0.41 eV (46% of the mean size) in rev-vdW-DF2, 0.50 (55%) in r²SCAN+rVV10, 0.35 (39%) in optB88-vdW and 0.16 (18%) in RPBE. On average rev-vdW-DF2 put the 7 from the gas 0.56 eV (77%) too low, the 5 splittings on the surface 0.29 eV (31%) too low and the 3 recombinations 0.28 eV (22%) too high. In rev-vdW-DF2, 29 differences between them of over 0.2 eV (0.87 on average) were 58% off, and 86% had the right sign. So rev-vdW-DF2 missed our pass mark (0.2 eV and 25%, with differences under 50% off and 85% right in sign). RPBE met it. Trends between faces are barely tested. No measured case had a halogen, a precursor or a large ligand, or was on Mo or a silicide. That check is of clean faces. Among spectators only two values were checked, water's binding among O on Ru and CO's barrier to burning among O on Rh (with 0.44 of a layer, against the measured 0.5), and the mean absolute error was 0.18 eV (20% of the mean size) in rev-vdW-DF2, 0.33 (37%) in r²SCAN+rVV10, 0.18 (21%) in optB88-vdW and 0.27 (30%) in RPBE. These are too few for a pass."], "members": [{"member": "none", "rev-vdW-DF2": 0.91, "r²SCAN+rVV10": 0.91, "optB88-vdW": 0.98, "RPBE": 1.01}, {"member": "NH*, 6 in the cell, or 6.0 a nm²", "rev-vdW-DF2": 1.32, "r²SCAN+rVV10": 1.36, "optB88-vdW": 1.39, "RPBE": 1.38}, {"member": "NH*, 8 in the cell, or 7.9 a nm²", "note": "Its own record lists doubts. ", "rev-vdW-DF2": 1.44, "r²SCAN+rVV10": 1.44, "optB88-vdW": 1.53, "RPBE": 1.58}], "agreement": {"margin": 0.05, "all methods but RPBE": {"on_each_member's_sign": {"agree": 3, "disagree": 0}, "on_each_pair's_order": {"agree": 3, "disagree": 0}}, "all methods": {"on_each_member's_sign": {"agree": 3, "disagree": 0}, "on_each_pair's_order": {"agree": 3, "disagree": 0}}, "r²SCAN+rVV10 against rev-vdW-DF2": {"on_each_member's_sign": {"agree": 3, "disagree": 0}, "on_each_pair's_order": {"agree": 3, "disagree": 0}, "mean_difference": 0.0133, "mean_absolute_difference_as_percent_of_the_mean_size": 1.1, "mean_absolute_difference_in_changes_between_members_as_percent_of_their_mean_size": 7.5}, "optB88-vdW against rev-vdW-DF2": {"on_each_member's_sign": {"agree": 3, "disagree": 0}, "on_each_pair's_order": {"agree": 3, "disagree": 0}, "mean_difference": 0.0767, "mean_absolute_difference_as_percent_of_the_mean_size": 6.3, "mean_absolute_difference_in_changes_between_members_as_percent_of_their_mean_size": 3.8}, "RPBE against rev-vdW-DF2": {"on_each_member's_sign": {"agree": 3, "disagree": 0}, "on_each_pair's_order": {"agree": 3, "disagree": 0}, "mean_difference": 0.1, "mean_absolute_difference_as_percent_of_the_mean_size": 8.2, "mean_absolute_difference_in_changes_between_members_as_percent_of_their_mean_size": 15.1}}}]}